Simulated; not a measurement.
{"formula": "MgNiGe2O6", "space_group": "C2/c", "property": "band gap", "method": {"name": "HSE06, without phonons or spin–orbit coupling", "program": "dft", "known_error": "In our tests on 44 magnetic insulators of 3d metals, HSE06 missed the measured gap, mostly an edge of absorption, by 0.7 eV on average, and was usually too wide."}, "notes": ["Whether the gap is direct is judged in the zone of the magnetic cell, which is twice as large as the crystal's primitive cell and folds its bands.", "Excitations within a partly filled d shell can absorb light far below this gap.", "The remaining notes are on the crystal's structure and ground state.", "r²SCAN+U can choose the wrong magnetic order, or give one to a crystal that really has none."], "values": {"band_gap_eV": 4.29, "gap_type": "indirect, but nearly direct", "least_direct_gap_eV": 4.3, "sizes_of_the_largest_moments_within_atomic_spheres_μB": {"Ni": 1.73}}, "structure": {"cell": {"a": 10.534, "b": 8.825, "c": 5.483, "beta": 113.36}, "sites": [["Mg", "4e", 0, 0.2416, 0.25], ["Ni", "4e", 0, 0.5916, 0.25], ["Ge", "8f", 0.2097, 0.0929, 0.7064], ["O", "8f", 0.1104, 0.4078, 0.1581], ["O", "8f", 0.1179, 0.2585, 0.6551], ["O", "8f", 0.1458, 0.0468, 0.3595]], "relaxed_in": "r²SCAN+U (U = 2.4 eV on Ni)", "starting_structure": "a calculated one from the Alexandria database"}, "ground_state": {"method": "r²SCAN+U", "program": "dft", "energy_above_hull_meV_per_atom": 54, "band_gap_eV": 3.21, "magnetic_order": "antiferromagnetic"}, "notes_on_the_results": {"notes": ["The remaining notes are on the crystal's structure and ground state.", "Another structure of this formula, one from the Materials Project in space group C2/c too but with its atoms arranged differently, lies 41 meV per atom below the crystal."]}, "run_times": {"this_property": ["HSE06 single point with band energies (40 atoms, 16 k-points, bands at 5 k-points, spin-polarised): 63 s on 32 vCPUs (AMD EPYC)."]}}